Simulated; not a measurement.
{"formula": "Ti3Nb2Co2", "space_group": "C2/m", "property": "magnetic ground state among collinear orders", "method": {"name": "r²SCAN", "program": "dft", "known_error": "On metals of V to Ni other than oxides and halides in our tests, it told rightly whether a magnet has a net moment or is an antiferromagnet in 82 of 96, made strong magnets' net moments 14% too large on average, and gave moments to 13 of 22 that have no magnetic order. Its competing phases and elements may have used any of our builds. Put on one zero, their energies agreed within 0.13 meV per atom in nine of ten, but about one magnetic run in fifty ended in another state."}, "notes": ["The moments are spins alone, and a site's is that within a sphere whose radius is about 0.4 of its atom's shortest bond.", "A label such as Ti1 counts that element's sites, in the structure's order.", "The polarisation is averaged over about 0.1 eV.", "Moments that are too large can reverse the polarisation's sign, as they do in iron.", "r²SCAN puts the magnetic metals Cr, Fe and Co too low in energy beside many of their compounds, so one that has been made can seem unstable, most of all where that element is among its competing phases.", "In our tests r²SCAN made most magnetic metals' net moments too large, a few by over half. A weak moment can be several times too large, and even a large one may not be real."], "caution": "Some of these results are doubtful; see the notes after them.", "values": {"magnetic_order": "ferromagnetic", "kind_of_order_is_decided_in_this_method": false, "net_moment_μB_per_formula_unit": 0.44, "magnetisation_T": 0.048, "site_moments_μB": {"Ti1": -0.12, "Ti2": -0.08, "Co": 0.52}, "spin_polarisation_at_fermi_level_percent": 7, "list_of_orders": [{"order": "parallel spins", "energy_meV_per_magnetic_atom": 0}, {"order": "spins opposed in none of the Co–Co pairs at 3.86 Å, all at 3.94 Å and all at 4.96 Å", "energy_meV_per_magnetic_atom": 0.6}, {"order": "spins opposed in all of the Co–Co pairs at 3.86 Å, none at 3.94 Å and all at 4.96 Å", "energy_meV_per_magnetic_atom": 2.3}, {"order": "spins opposed in all of the Co–Co pairs at 3.86 Å, all at 3.94 Å and none at 4.96 Å", "energy_meV_per_magnetic_atom": 2.5}]}, "structure": {"cell": {"a": 10.418, "b": 2.942, "c": 7.779, "beta": 115.46}, "sites": [["Ti", "2a", 0, 0, 0], ["Ti", "4i", 0.1116, 0, 0.4444], ["Nb", "4i", 0.3468, 0, 0.1723], ["Co", "4i", 0.3331, 0, 0.7601]], "relaxed_in": "r²SCAN", "starting_structure": "a calculated one from the Alexandria database"}, "ground_state": {"method": "r²SCAN", "program": "dft", "energy_above_hull_meV_per_atom": 123}, "notes_on_the_results": {"notes": ["By their coarse meshes of k-points, the list's energies can be several meV off.", "The magnetic order is undecided, since the lowest states are too close to rank with confidence. One of them has opposed spins and no net moment, and the values are for another.", "This is the lowest state found from 15 collinear starts. The list's distances and energies, per Co, are from rougher runs with fewer k-points, on the structure relaxed from parallel spins. With the full k-points, and relaxed only where that promised a gain, the best other state lies 0.8 meV per Co higher. The list leaves out further states, from +4.5 up."]}}